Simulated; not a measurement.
{"material": "amorphous Ti₄₀Al₃₃Hf₂₇ oxide", "nominal_atomic_percent": {"Al": 11.64, "Hf": 9.52, "O": 64.73, "Ti": 14.11}, "how_its_cells_were_made": "The learned potential PET-MAD-S 1.6 cooled 6 melts of about 101 atoms (starting temperature 3600 to 4300 K) at 78 to 94 K/ps, with its pressure corrected to DFT's, to 45% of their starting temperature, and then to 300 K in a few ps. VASP, in r²SCAN+rVV10 without spin, then relaxed each glass's atoms and volume at 0 K. Springs kept the hot anions from pairing. So fast a quench leaves more disorder than a real glass has, and the composition may really crystallise or unmix.", "cell": "Number 6 of 6. One cell's values scatter about the glass's.", "atoms_in_the_cell": {"Al": 10, "Hf": 10, "O": 63, "Ti": 14}, "structure": {"method": "A learned potential's quench, last relaxed in r²SCAN+rVV10 by our DFT code.", "cubic_cell_side_angstrom": 10.422, "positions_angstrom": {"Al": [[4.94, 8.44, 9.5], [4.38, 0.06, 1.25], [9.46, 1.17, 8.52], [2.72, 5.64, 3.2], [7.95, 3.28, 1.31], [1.78, 1.57, 9.95], [6.54, 1.21, 9.87], [0.51, 3.71, 1.94], [9.36, 6.91, 8.79], [5.62, 9.53, 6.66]], "Hf": [[2.94, 7.82, 5.35], [2.46, 7.37, 0.44], [6.69, 6.18, 6.69], [3.86, 0.65, 4.91], [4.14, 4.15, 5.35], [7.5, 7.64, 1.4], [0.75, 5.93, 6.53], [10.32, 9.48, 0.52], [1.31, 9.31, 7.74], [3.7, 1.98, 7.83]], "O": [[3.99, 8.88, 0.61], [0.75, 7.8, 1.56], [9.07, 9.19, 4.9], [2.08, 5.08, 7.94], [7.87, 7.27, 7.89], [2.46, 0.51, 8.53], [7.39, 0.9, 4.28], [0.14, 7.58, 7.64], [4.8, 9.08, 5.08], [6.84, 7.35, 4.97], [3.85, 0.21, 2.92], [3.73, 7.06, 9.36], [4.53, 6.26, 6.11], [3.71, 7.21, 3.58], [8.83, 6.49, 0.2], [1.0, 5.79, 10.35], [0.21, 0.71, 9.87], [8.35, 3.41, 5.11], [2.84, 2.45, 5.95], [8.46, 1.7, 1.91], [9.34, 4.32, 1.62], [8.38, 1.82, 7.13], [2.42, 5.38, 5.03], [7.43, 4.38, 7.57], [1.07, 5.28, 2.58], [0.34, 3.88, 6.0], [6.09, 6.46, 2.32], [8.55, 9.42, 1.63], [1.44, 8.75, 9.73], [10.04, 1.4, 5.1], [5.31, 4.47, 0.18], [8.05, 0.44, 9.36], [7.33, 9.8, 6.89], [2.49, 7.31, 7.18], [6.03, 0.78, 1.19], [5.08, 2.33, 4.69], [6.36, 8.98, 2.69], [1.97, 0.83, 4.35], [5.44, 8.18, 7.72], [6.65, 3.72, 2.49], [0.74, 0.05, 2.08], [9.11, 8.63, 9.51], [2.99, 1.13, 0.79], [10.17, 2.83, 8.44], [2.48, 9.62, 6.07], [6.12, 4.61, 5.16], [10.1, 10.38, 7.32], [7.36, 2.97, 10.1], [9.92, 5.22, 8.17], [1.2, 2.73, 3.17], [9.14, 6.13, 5.74], [6.54, 7.96, 10.15], [3.42, 5.91, 1.49], [4.76, 0.61, 6.75], [3.96, 4.31, 3.27], [8.97, 6.93, 2.81], [5.34, 2.21, 8.98], [0.88, 7.43, 4.9], [5.62, 5.74, 8.43], [2.41, 2.96, 9.01], [5.72, 10.08, 9.24], [1.0, 3.02, 0.45], [4.44, 3.95, 7.42]], "Ti": [[5.59, 7.77, 3.78], [0.93, 4.18, 9.2], [9.02, 3.55, 6.93], [9.45, 7.45, 4.57], [6.82, 3.12, 4.3], [6.07, 3.97, 8.93], [8.65, 0.33, 5.75], [7.43, 9.07, 8.71], [2.04, 1.07, 2.52], [7.49, 0.34, 2.47], [3.78, 5.95, 7.86], [5.08, 4.95, 1.84], [1.01, 2.41, 5.03], [10.17, 6.2, 1.48]]}}, "density": {"method": "The volume that VASP's r²SCAN+rVV10 gave after the learned potential's quench.", "known_error": "It was 4% from the measured density (root mean square) in 45 oxide glasses and dense films.", "g_per_cm3": 5.48}, "thermal_conductivity": {"method": "Calculated by the harmonic theory of Allen and Feldman, in r²SCAN+rVV10 without spin, by our plane-wave PAW DFT code. That relaxed the cell's atoms again at its volume, to 0.003 eV/Å, and found its force constants by perturbation theory, at 500 eV and Γ. They were interpolated to 4×4×4 wavevectors, with the long-ranged forces of the Born charges. A mode's diffusivity sums its couplings to the others by the heat flux, and we gave that sum's delta function a Gaussian's standard deviation of 1.3 meV, which is four spacings of the lower half of the modes. The modes have Bose–Einstein statistics, and the structure is frozen at every temperature. Anharmonicity, the long free paths of sound waves, any electrons' heat and a film's interfaces are left out.", "known_error": "It usually reads low, and it failed its check on films. For about 55 bulk oxide glasses at room temperature, it gave a median 0.8 of the measured value, and 0.65 to 1.1 for eight in ten. About a quarter of those were measured as diffusivities, which we multiplied by our own heat capacities. For 19 oxide and nitride films the median was 0.8 too, but that range was 0.5 to 1.6, and it predicted the changes between one laboratory's films no better than assuming none. In–Zn and In–Ga–Zn oxides read 0.45 to 0.75, and no oxide of Hf or Zr could be checked. Other temperatures are nearly unchecked, and the cold values can be much lower still, as Si₃N₄'s was at 100 K.", "cautions": ["Some of these results are doubtful; see the notes after them."], "at_300_k_w_per_m_k": 1.03, "along_x_y_and_z_at_300_k_w_per_m_k": [1.07, 1.01, 1.01], "by_temperature_w_per_m_k": {"100 K": 0.429, "150 K": 0.647, "200 K": 0.816, "250 K": 0.94, "300 K": 1.03, "400 K": 1.14, "500 K": 1.21, "600 K": 1.25}, "notes_on_the_results": {"cautions": ["In this cell, some interpolated modes away from Γ are imaginary, and are left out.", "In this cell, halving or doubling the Gaussian changes the value at 100 K by 13%."]}}, "dielectric_response": {"method": "Perturbation theory in r²SCAN+rVV10 by our DFT code, on a shifted 2×2×2 mesh, with the ions' part from the harmonic modes at Γ. One soft mode can dominate that part in a cell.", "known_error": "These weren't themselves checked against measurements. In 356 oxide cells both constants were a median 2% above those of a method in VASP, whose static constant erred by about 25% against measured oxides. That one was 1.6 to 1.8 times too high for five of nine films with much La or Zr, and only 0.4 to 0.6 of the four highest measured constants, those of Nb₂O₅, SrTa₂O₆, LaLuO₃ and a bismuth borate.", "electronic_dielectric_constant": 4.41, "static_dielectric_constant": 19.2, "mean_born_charges_e": {"Al": 3.03, "Hf": 5.07, "O": -2.38, "Ti": 4.94}}, "run_times": ["r²SCAN+rVV10 relaxation, perturbation theory with a field and Allen–Feldman sums in our DFT code (97 atoms): 512 s on 16 vCPUs (AMD EPYC)."]}